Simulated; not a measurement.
{"material": "amorphous Nb₀.₈Hf₀.₂O₂.₀₆N₀.₂₃ on GaN", "family": "amorphous insulators on GaN and silicon carbide", "design": {"channel": "GaN", "host": "Nb", "guest": "Hf", "share": 0.2, "nitrogen": 0.1}, "what": "one periodic stack of amorphous Nb₀.₈Hf₀.₂O₂.₀₆N₀.₂₃ and GaN(0001), with two interfaces", "formula": "Ga120Hf6Nb24H18N128O69", "method": "Quenched from the melt with the learned potential PET-MAD, and partly relaxed in r²SCAN with the channel's inner planes held. The barriers use this stack's line-up, HSE06 edges for the channel, and dielectric-dependent PBE0 edges for the vibrating glass. The channel is two mirrored halves, whose backs are capped with hydrogen and face each other across a gap.", "check_against_measurements": {"summary": "Barriers for holes were compared with 18 photoemission values from three groups, mostly of simple oxides on GaN. A change of insulator within one group's values was 0.63 eV off, against 1.03 eV for predicting no change, but among the metal oxides alone it was hardly better than predicting no change. Barriers for electrons failed the same check (1.6 eV off, no better than no change), and oxynitrides, the interface's own dipole and the other properties are unchecked.", "properties": {"barrier for holes": {"bar": "missed, with an error in a change of 0.63 eV, where 0.5 was allowed and predicting no change gives 1.03", "least_change_taken_as_resolved": "0.65 eV"}}, "failed": {"barrier for electrons": "an error in a change of 1.63 eV, against a bar of 0.50 and 1.60 for predicting no change"}}, "known_limit": "Against 12 measured cases on GaN and SiC, ten of this method's conduction edges were within about 0.8 eV, as often high as low. MgO's was about 3 eV too low, and that of an oxide of Al and Ti 1.5 eV too high. So a change in the barrier for electrons between insulators was no better than predicting none.", "caveats": ["By our own rule, a cell is partly crystallised if its cations' strongest Bragg peak is over half a perfect crystal's. Glassy ones have 0.15 to 0.4 of it, and some lie between.", "The hybrid's gaps of these glasses can miss those of real films by about 2 eV either way. Silica's is 9.9 eV against a measured 8.9 (Afanas'ev and Stesmans, 2000), and MgO's barriers on GaN are 2.3 eV for holes and 0.1 for electrons, against a measured 1.2 and 2.8 (Supardan and colleagues, 2019)."], "quench_ps": 13.8, "partly_crystallised": false, "strongest_bragg_peak_of_the_cations": 0.299, "barriers_ev": {"electrons": 0.349, "holes": 0.782}, "r2scan_gap_at_one_k_point_ev": 2.328, "largest_force_left_ev_angstrom": 0.636, "structure_from_learned_potential": {"lattice_angstrom": [[9.567, 5.524, 0.0], [-9.567, 5.524, 0.0], [0.0, 0.0, 46.25]], "sites_fractional": [["Ga", 0.0042, 0.5076, 0.6067], ["Ga", 0.1739, 0.8359, 0.6065], ["Ga", 0.0004, 0.997, 0.605], ["Ga", 0.1624, 0.329, 0.6088], ["Ga", 0.3369, 0.6689, 0.6048], ["Ga", 0.3302, 0.167, 0.6059], ["Ga", 0.4981, 0.502, 0.6076], ["Ga", 0.6646, 0.8329, 0.608], ["Ga", 0.5042, 0.0085, 0.6055], ["Ga", 0.6736, 0.3395, 0.6057], ["Ga", 0.8335, 0.6672, 0.6051], ["Ga", 0.8315, 0.1686, 0.6064], ["N", 0.1711, 0.6699, 0.592], ["N", 0.3352, 0.0036, 0.592], ["N", 0.1648, 0.1665, 0.5921], ["N", 0.3293, 0.4959, 0.5933], ["N", 0.5034, 0.8396, 0.5929], ["N", 0.5008, 0.3354, 0.5945], ["N", 0.665, 0.6663, 0.5928], ["N", 0.8324, 0.0001, 0.5935], ["N", 0.6689, 0.1719, 0.5912], ["N", 0.8383, 0.5048, 0.5916], ["N", 0.0045, 0.8316, 0.5925], ["N", 0.0003, 0.3372, 0.5941], ["Ga", 0.1669, 0.6671, 0.5502], ["Ga", 0.3334, 0.0003, 0.5502], ["Ga", 0.1665, 0.1671, 0.5503], ["Ga", 0.3323, 0.4985, 0.5509], ["Ga", 0.5011, 0.8346, 0.5506], ["Ga", 0.5002, 0.3338, 0.5511], ["Ga", 0.6661, 0.6665, 0.5506], ["Ga", 0.8326, 0.9998, 0.5509], ["Ga", 0.667, 0.1674, 0.5499], ["Ga", 0.8343, 0.5006, 0.55], ["Ga", 0.001, 0.8329, 0.5503], ["Ga", 0.0005, 0.3341, 0.5513], ["N", 0.0, 0.5, 0.5367], ["N", 0.1667, 0.8333, 0.5367], ["N", 0.0, 0.0, 0.5367], ["N", 0.1667, 0.3333, 0.5367], ["N", 0.3333, 0.6667, 0.5367], ["N", 0.3333, 0.1667, 0.5367], ["N", 0.5, 0.5, 0.5367], ["N", 0.6667, 0.8333, 0.5367], ["N", 0.5, 0.0, 0.5367], ["N", 0.6667, 0.3333, 0.5367], ["N", 0.8333, 0.6667, 0.5367], ["N", 0.8333, 0.1667, 0.5367], ["Ga", 0.0, 0.5, 0.4943], ["Ga", 0.1667, 0.8333, 0.4943], ["Ga", 0.0, 0.0, 0.4943], ["Ga", 0.1667, 0.3333, 0.4943], ["Ga", 0.3333, 0.6667, 0.4943], ["Ga", 0.3333, 0.1667, 0.4943], ["Ga", 0.5, 0.5, 0.4943], ["Ga", 0.6667, 0.8333, 0.4943], ["Ga", 0.5, 0.0, 0.4943], ["Ga", 0.6667, 0.3333, 0.4943], ["Ga", 0.8333, 0.6667, 0.4943], ["Ga", 0.8333, 0.1667, 0.4943], ["N", 0.1667, 0.6667, 0.4805], ["N", 0.3333, 1.0, 0.4805], ["N", 0.1667, 0.1667, 0.4805], ["N", 0.3333, 0.5, 0.4805], ["N", 0.5, 0.8333, 0.4805], ["N", 0.5, 0.3333, 0.4805], ["N", 0.6667, 0.6667, 0.4805], ["N", 0.8333, 1.0, 0.4805], ["N", 0.6667, 0.1667, 0.4805], ["N", 0.8333, 0.5, 0.4805], ["N", 0.0, 0.8333, 0.4805], ["N", 1.0, 0.3333, 0.4805], ["Ga", 0.1667, 0.6667, 0.4382], ["Ga", 0.3333, 1.0, 0.4382], ["Ga", 0.1667, 0.1667, 0.4382], ["Ga", 0.3333, 0.5, 0.4382], ["Ga", 0.5, 0.8333, 0.4382], ["Ga", 0.5, 0.3333, 0.4382], ["Ga", 0.6667, 0.6667, 0.4382], ["Ga", 0.8333, 1.0, 0.4382], ["Ga", 0.6667, 0.1667, 0.4382], ["Ga", 0.8333, 0.5, 0.4382], ["Ga", 0.0, 0.8333, 0.4382], ["Ga", 1.0, 0.3333, 0.4382], ["N", 0.0, 0.5, 0.4243], ["N", 0.1667, 0.8333, 0.4243], ["N", 0.0, 0.0, 0.4243], ["N", 0.1667, 0.3333, 0.4243], ["N", 0.3333, 0.6667, 0.4243], ["N", 0.3333, 0.1667, 0.4243], ["N", 0.5, 0.5, 0.4243], ["N", 0.6667, 0.8333, 0.4243], ["N", 0.5, 0.0, 0.4243], ["N", 0.6667, 0.3333, 0.4243], ["N", 0.8333, 0.6667, 0.4243], ["N", 0.8333, 0.1667, 0.4243], ["Ga", 0.0, 0.5, 0.382], ["Ga", 0.1667, 0.8333, 0.382], ["Ga", 0.0, 0.0, 0.382], ["Ga", 0.1667, 0.3333, 0.382], ["Ga", 0.3333, 0.6667, 0.382], ["Ga", 0.3333, 0.1667, 0.382], ["Ga", 0.5, 0.5, 0.382], ["Ga", 0.6667, 0.8333, 0.382], ["Ga", 0.5, 0.0, 0.382], ["Ga", 0.6667, 0.3333, 0.382], ["Ga", 0.8333, 0.6667, 0.382], ["Ga", 0.8333, 0.1667, 0.382], ["N", 0.1667, 0.6667, 0.3682], ["N", 0.3333, 1.0, 0.3682], ["N", 0.1667, 0.1667, 0.3682], ["N", 0.3333, 0.5, 0.3682], ["N", 0.5, 0.8333, 0.3682], ["N", 0.5, 0.3333, 0.3682], ["N", 0.6667, 0.6667, 0.3682], ["N", 0.8333, 1.0, 0.3682], ["N", 0.6667, 0.1667, 0.3682], ["N", 0.8333, 0.5, 0.3682], ["N", 0.0, 0.8333, 0.3682], ["N", 1.0, 0.3333, 0.3682], ["H", 0.3333, 1.0, 0.3461], ["H", 0.1667, 0.1667, 0.3461], ["H", 0.3333, 0.5, 0.3461], ["H", 0.5, 0.8333, 0.3461], ["H", 0.6667, 0.6667, 0.3461], ["H", 0.6667, 0.1667, 0.3461], ["H", 0.8333, 0.5, 0.3461], ["H", 0.0, 0.8333, 0.3461], ["H", 1.0, 0.3333, 0.3461], ["Ga", 0.0007, 0.5016, 0.0017], ["Ga", 0.1684, 0.8394, 0.9993], ["Ga", 0.0001, 0.0028, 0.9994], ["Ga", 0.166, 0.3379, 0.9997], ["Ga", 0.3332, 0.6699, 0.9987], ["Ga", 0.3333, 0.1731, 0.0011], ["Ga", 0.5, 0.5081, 0.0011], ["Ga", 0.6673, 0.8373, 0.001], ["Ga", 0.5016, 0.0043, 0.0001], ["Ga", 0.6689, 0.3354, 0.9986], ["Ga", 0.8309, 0.6674, 0.9994], ["Ga", 0.8345, 0.1702, 0.0011], ["N", 0.1687, 0.6731, 0.0134], ["N", 0.3349, 0.006, 0.0135], ["N", 0.1654, 0.1711, 0.014], ["N", 0.3317, 0.5044, 0.0143], ["N", 0.499, 0.8354, 0.0138], ["N", 0.5022, 0.34, 0.0131], ["N", 0.6672, 0.6713, 0.0142], ["N", 0.834, 0.0011, 0.014], ["N", 0.6661, 0.1695, 0.0142], ["N", 0.8345, 0.5028, 0.0138], ["N", 0.9993, 0.8336, 0.0129], ["N", 0.0007, 0.3349, 0.0146], ["Ga", 0.1676, 0.668, 0.0558], ["Ga", 0.3337, 0.0006, 0.056], ["Ga", 0.1662, 0.1674, 0.0561], ["Ga", 0.3328, 0.5006, 0.0561], ["Ga", 0.4996, 0.8332, 0.056], ["Ga", 0.5009, 0.3344, 0.0558], ["Ga", 0.6671, 0.6674, 0.0563], ["Ga", 0.8337, 1.0, 0.0561], ["Ga", 0.6665, 0.1672, 0.0561], ["Ga", 0.8333, 0.5002, 0.0559], ["Ga", 0.9999, 0.8331, 0.0556], ["Ga", 0.0004, 0.3332, 0.0565], ["N", 0.0, 0.5, 0.07], ["N", 0.1667, 0.8333, 0.07], ["N", 0.0, 0.0, 0.07], ["N", 0.1667, 0.3333, 0.07], ["N", 0.3333, 0.6667, 0.07], ["N", 0.3333, 0.1667, 0.07], ["N", 0.5, 0.5, 0.07], ["N", 0.6667, 0.8333, 0.07], ["N", 0.5, 0.0, 0.07], ["N", 0.6667, 0.3333, 0.07], ["N", 0.8333, 0.6667, 0.07], ["N", 0.8333, 0.1667, 0.07], ["Ga", 0.0, 0.5, 0.1123], ["Ga", 0.1667, 0.8333, 0.1123], ["Ga", 0.0, 0.0, 0.1123], ["Ga", 0.1667, 0.3333, 0.1123], ["Ga", 0.3333, 0.6667, 0.1123], ["Ga", 0.3333, 0.1667, 0.1123], ["Ga", 0.5, 0.5, 0.1123], ["Ga", 0.6667, 0.8333, 0.1123], ["Ga", 0.5, 0.0, 0.1123], ["Ga", 0.6667, 0.3333, 0.1123], ["Ga", 0.8333, 0.6667, 0.1123], ["Ga", 0.8333, 0.1667, 0.1123], ["N", 0.1667, 0.6667, 0.1262], ["N", 0.3333, 1.0, 0.1262], ["N", 0.1667, 0.1667, 0.1262], ["N", 0.3333, 0.5, 0.1262], ["N", 0.5, 0.8333, 0.1262], ["N", 0.5, 0.3333, 0.1262], ["N", 0.6667, 0.6667, 0.1262], ["N", 0.8333, 1.0, 0.1262], ["N", 0.6667, 0.1667, 0.1262], ["N", 0.8333, 0.5, 0.1262], ["N", 0.0, 0.8333, 0.1262], ["N", 1.0, 0.3333, 0.1262], ["Ga", 0.1667, 0.6667, 0.1685], ["Ga", 0.3333, 1.0, 0.1685], ["Ga", 0.1667, 0.1667, 0.1685], ["Ga", 0.3333, 0.5, 0.1685], ["Ga", 0.5, 0.8333, 0.1685], ["Ga", 0.5, 0.3333, 0.1685], ["Ga", 0.6667, 0.6667, 0.1685], ["Ga", 0.8333, 1.0, 0.1685], ["Ga", 0.6667, 0.1667, 0.1685], ["Ga", 0.8333, 0.5, 0.1685], ["Ga", 0.0, 0.8333, 0.1685], ["Ga", 1.0, 0.3333, 0.1685], ["N", 0.0, 0.5, 0.1823], ["N", 0.1667, 0.8333, 0.1823], ["N", 0.0, 0.0, 0.1823], ["N", 0.1667, 0.3333, 0.1823], ["N", 0.3333, 0.6667, 0.1823], ["N", 0.3333, 0.1667, 0.1823], ["N", 0.5, 0.5, 0.1823], ["N", 0.6667, 0.8333, 0.1823], ["N", 0.5, 0.0, 0.1823], ["N", 0.6667, 0.3333, 0.1823], ["N", 0.8333, 0.6667, 0.1823], ["N", 0.8333, 0.1667, 0.1823], ["Ga", 0.0, 0.5, 0.2246], ["Ga", 0.1667, 0.8333, 0.2246], ["Ga", 0.0, 0.0, 0.2246], ["Ga", 0.1667, 0.3333, 0.2246], ["Ga", 0.3333, 0.6667, 0.2246], ["Ga", 0.3333, 0.1667, 0.2246], ["Ga", 0.5, 0.5, 0.2246], ["Ga", 0.6667, 0.8333, 0.2246], ["Ga", 0.5, 0.0, 0.2246], ["Ga", 0.6667, 0.3333, 0.2246], ["Ga", 0.8333, 0.6667, 0.2246], ["Ga", 0.8333, 0.1667, 0.2246], ["N", 0.1667, 0.6667, 0.2385], ["N", 0.3333, 1.0, 0.2385], ["N", 0.1667, 0.1667, 0.2385], ["N", 0.3333, 0.5, 0.2385], ["N", 0.5, 0.8333, 0.2385], ["N", 0.5, 0.3333, 0.2385], ["N", 0.6667, 0.6667, 0.2385], ["N", 0.8333, 1.0, 0.2385], ["N", 0.6667, 0.1667, 0.2385], ["N", 0.8333, 0.5, 0.2385], ["N", 0.0, 0.8333, 0.2385], ["N", 1.0, 0.3333, 0.2385], ["H", 0.3333, 1.0, 0.2605], ["H", 0.1667, 0.1667, 0.2605], ["H", 0.3333, 0.5, 0.2605], ["H", 0.5, 0.8333, 0.2605], ["H", 0.6667, 0.6667, 0.2605], ["H", 0.6667, 0.1667, 0.2605], ["H", 0.8333, 0.5, 0.2605], ["H", 0.0, 0.8333, 0.2605], ["H", 1.0, 0.3333, 0.2605], ["O", 0.1929, 0.3692, 0.9594], ["O", 0.7905, 0.6465, 0.9603], ["O", 0.5044, 0.9917, 0.9597], ["O", 0.318, 0.1925, 0.9609], ["Nb", 0.8903, 0.564, 0.6744], ["Hf", 0.6901, 0.0317, 0.936], ["O", 0.486, 0.5369, 0.9607], ["Nb", 0.4177, 0.8845, 0.7369], ["Nb", 0.2531, 0.59, 0.7962], ["O", 0.8872, 0.1787, 0.7543], ["O", 0.0037, 0.6735, 0.8593], ["Nb", 0.3522, 0.0343, 0.6702], ["O", 0.452, 0.4668, 0.776], ["O", 0.7799, 0.8973, 0.7406], ["O", 0.4999, 0.8474, 0.9155], ["O", 0.475, 0.5113, 0.6478], ["O", 0.3199, 0.8704, 0.6959], ["O", 0.3747, 0.4538, 0.8584], ["O", 0.7948, 0.1683, 0.6452], ["O", 0.9343, 0.654, 0.7568], ["Nb", 0.0771, 0.2596, 0.7538], ["N", 0.3347, 0.0061, 0.9088], ["O", 0.5856, 0.0189, 0.756], ["Nb", 0.7067, 0.1634, 0.8648], ["O", 0.0304, 0.9087, 0.7426], ["O", 0.2305, 0.8507, 0.6462], ["O", 0.2074, 0.0423, 0.695], ["N", 0.0352, 0.8565, 0.803], ["O", 0.1287, 0.278, 0.6471], ["O", 0.768, 0.1611, 0.7012], ["O", 0.0322, 0.5652, 0.6459], ["Hf", 0.1851, 0.4014, 0.8683], ["O", 0.6862, 0.159, 0.9041], ["O", 0.6351, 0.566, 0.8351], ["Hf", 0.5518, 0.4899, 0.8754], ["N", 0.1311, 0.2073, 0.7185], ["O", 0.6714, 0.5179, 0.7351], ["O", 0.8056, 0.9881, 0.9092], ["O", 0.3037, 0.4879, 0.9125], ["O", 0.7892, 0.4016, 0.6937], ["Nb", 0.0976, 0.7896, 0.7734], ["O", 0.5582, 0.8919, 0.7098], ["Nb", 0.9286, 0.0149, 0.8792], ["O", 0.3971, 0.2238, 0.7392], ["N", 0.6524, 0.7998, 0.6487], ["O", 0.0631, 0.1989, 0.8666], ["O", 0.0371, 0.4967, 0.9628], ["O", 0.2745, 0.935, 0.7506], ["O", 0.5915, 0.6554, 0.9031], ["O", 0.8332, 0.6692, 0.6455], ["O", 0.2924, 0.1372, 0.6459], ["O", 0.0367, 0.9449, 0.8984], ["Nb", 0.921, 0.5147, 0.8823], ["O", 0.5135, 0.4022, 0.9189], ["O", 0.5142, 0.0594, 0.8517], ["Nb", 0.5708, 0.6109, 0.8024], ["O", 0.1728, 0.4808, 0.8299], ["O", 0.1679, 0.4474, 0.7658], ["Nb", 0.4895, 0.6413, 0.6744], ["O", 0.6598, 0.71, 0.6977], ["Nb", 0.2221, 0.695, 0.6735], ["Nb", 0.3351, 0.3438, 0.9366], ["O", 0.3484, 0.6744, 0.6445], ["Hf", 0.0962, 0.1275, 0.6731], ["O", 0.0606, 0.4527, 0.8938], ["Hf", 0.1583, 0.0167, 0.9336], ["Nb", 0.8126, 0.8236, 0.6692], ["O", 0.4712, 0.2762, 0.8676], ["O", 0.827, 0.1564, 0.9622], ["Nb", 0.5144, 0.6931, 0.9353], ["O", 0.6514, 0.8367, 0.9593], ["N", 0.176, 0.6995, 0.7964], ["Nb", 0.7268, 0.0232, 0.7307], ["O", 0.0612, 0.6231, 0.6966], ["O", 0.8953, 0.998, 0.689], ["O", 0.7331, 0.4858, 0.8867], ["O", 0.5149, 0.0653, 0.6443], ["O", 0.0209, 0.0011, 0.9606], ["N", 0.3334, 0.6754, 0.9567], ["O", 0.1495, 0.1602, 0.7723], ["Nb", 0.1937, 0.0825, 0.7372], ["O", 0.5095, 0.1571, 0.6912], ["Nb", 0.4842, 0.4197, 0.7374], ["Nb", 0.1677, 0.5329, 0.9353], ["O", 0.2041, 0.7021, 0.9134], ["Nb", 0.7242, 0.4937, 0.9352], ["Nb", 0.693, 0.215, 0.6703], ["O", 0.4288, 0.4773, 0.7058], ["Nb", 0.3794, 0.0894, 0.8708], ["O", 0.2173, 0.0104, 0.849], ["O", 0.2022, 0.8762, 0.9588], ["O", 0.8865, 0.7164, 0.6966], ["O", 0.3618, 0.7259, 0.7553], ["O", 0.7858, 0.0651, 0.855], ["O", 0.9182, 0.5515, 0.9213], ["Hf", 0.8197, 0.7339, 0.7386], ["O", 0.4523, 0.6853, 0.8083], ["O", 0.3243, 0.6322, 0.6946], ["N", 0.8847, 0.8818, 0.8496], ["O", 0.8342, 0.3517, 0.8559], ["Nb", 0.0306, 0.8498, 0.8427], ["N", 0.6828, 0.3504, 0.9583], ["O", 0.7176, 0.7089, 0.7791], ["Nb", 0.3418, 0.8654, 0.9322], ["O", 0.2283, 0.2065, 0.9107], ["O", 0.7232, 0.3728, 0.6445], ["O", 0.9895, 0.9621, 0.6445]]}, "structure_after_r2scan": {"lattice_angstrom": [[9.567, 5.524, 0.0], [-9.567, 5.524, 0.0], [0.0, 0.0, 46.25]], "sites_fractional": [["Ga", 0.0024, 0.5042, 0.6054], ["Ga", 0.1703, 0.8337, 0.6057], ["Ga", 0.9965, 0.9935, 0.605], ["Ga", 0.1594, 0.3246, 0.6092], ["Ga", 0.3335, 0.6644, 0.6057], ["Ga", 0.3273, 0.1637, 0.6061], ["Ga", 0.4944, 0.4984, 0.6083], ["Ga", 0.662, 0.8286, 0.6081], ["Ga", 0.5011, 0.0055, 0.6059], ["Ga", 0.6719, 0.3389, 0.6069], ["Ga", 0.832, 0.6639, 0.6044], ["Ga", 0.8301, 0.1671, 0.6067], ["N", 0.17, 0.6679, 0.5918], ["N", 0.3337, 0.0015, 0.5919], ["N", 0.1616, 0.1629, 0.5922], ["N", 0.3265, 0.493, 0.5935], ["N", 0.4998, 0.8358, 0.5935], ["N", 0.4988, 0.3329, 0.5948], ["N", 0.6623, 0.6624, 0.5927], ["N", 0.829, 0.9977, 0.5936], ["N", 0.6665, 0.1705, 0.592], ["N", 0.8357, 0.5009, 0.5913], ["N", 0.0017, 0.8298, 0.592], ["N", 0.9989, 0.3339, 0.5938], ["Ga", 0.1672, 0.667, 0.5501], ["Ga", 0.3336, 0.0004, 0.5502], ["Ga", 0.1661, 0.1668, 0.5504], ["Ga", 0.3319, 0.4982, 0.5511], ["Ga", 0.5004, 0.8341, 0.5509], ["Ga", 0.5001, 0.3337, 0.5514], ["Ga", 0.6654, 0.6659, 0.5506], ["Ga", 0.8322, 0.9996, 0.551], ["Ga", 0.6668, 0.1675, 0.5504], ["Ga", 0.8337, 0.4999, 0.5498], ["Ga", 0.0008, 0.833, 0.55], ["Ga", 0.0004, 0.3334, 0.5511], ["N", 0.0, 0.5, 0.5367], ["N", 0.1667, 0.8333, 0.5367], ["N", 0.0, 0.0, 0.5367], ["N", 0.1667, 0.3333, 0.5367], ["N", 0.3333, 0.6667, 0.5367], ["N", 0.3333, 0.1667, 0.5367], ["N", 0.5, 0.5, 0.5367], ["N", 0.6667, 0.8333, 0.5367], ["N", 0.5, 0.0, 0.5367], ["N", 0.6667, 0.3333, 0.5367], ["N", 0.8333, 0.6667, 0.5367], ["N", 0.8333, 0.1667, 0.5367], ["Ga", 0.0, 0.5, 0.4943], ["Ga", 0.1667, 0.8333, 0.4943], ["Ga", 0.0, 0.0, 0.4943], ["Ga", 0.1667, 0.3333, 0.4943], ["Ga", 0.3333, 0.6667, 0.4943], ["Ga", 0.3333, 0.1667, 0.4943], ["Ga", 0.5, 0.5, 0.4943], ["Ga", 0.6667, 0.8333, 0.4943], ["Ga", 0.5, 0.0, 0.4943], ["Ga", 0.6667, 0.3333, 0.4943], ["Ga", 0.8333, 0.6667, 0.4943], ["Ga", 0.8333, 0.1667, 0.4943], ["N", 0.1667, 0.6667, 0.4805], ["N", 0.3333, 1.0, 0.4805], ["N", 0.1667, 0.1667, 0.4805], ["N", 0.3333, 0.5, 0.4805], ["N", 0.5, 0.8333, 0.4805], ["N", 0.5, 0.3333, 0.4805], ["N", 0.6667, 0.6667, 0.4805], ["N", 0.8333, 1.0, 0.4805], ["N", 0.6667, 0.1667, 0.4805], ["N", 0.8333, 0.5, 0.4805], ["N", 0.0, 0.8333, 0.4805], ["N", 1.0, 0.3333, 0.4805], ["Ga", 0.1667, 0.6667, 0.4382], ["Ga", 0.3333, 1.0, 0.4382], ["Ga", 0.1667, 0.1667, 0.4382], ["Ga", 0.3333, 0.5, 0.4382], ["Ga", 0.5, 0.8333, 0.4382], ["Ga", 0.5, 0.3333, 0.4382], ["Ga", 0.6667, 0.6667, 0.4382], ["Ga", 0.8333, 1.0, 0.4382], ["Ga", 0.6667, 0.1667, 0.4382], ["Ga", 0.8333, 0.5, 0.4382], ["Ga", 0.0, 0.8333, 0.4382], ["Ga", 1.0, 0.3333, 0.4382], ["N", 0.0, 0.5, 0.4243], ["N", 0.1667, 0.8333, 0.4243], ["N", 0.0, 0.0, 0.4243], ["N", 0.1667, 0.3333, 0.4243], ["N", 0.3333, 0.6667, 0.4243], ["N", 0.3333, 0.1667, 0.4243], ["N", 0.5, 0.5, 0.4243], ["N", 0.6667, 0.8333, 0.4243], ["N", 0.5, 0.0, 0.4243], ["N", 0.6667, 0.3333, 0.4243], ["N", 0.8333, 0.6667, 0.4243], ["N", 0.8333, 0.1667, 0.4243], ["Ga", 0.0, 0.5, 0.382], ["Ga", 0.1667, 0.8333, 0.382], ["Ga", 0.0, 0.0, 0.382], ["Ga", 0.1667, 0.3333, 0.382], ["Ga", 0.3333, 0.6667, 0.382], ["Ga", 0.3333, 0.1667, 0.382], ["Ga", 0.5, 0.5, 0.382], ["Ga", 0.6667, 0.8333, 0.382], ["Ga", 0.5, 0.0, 0.382], ["Ga", 0.6667, 0.3333, 0.382], ["Ga", 0.8333, 0.6667, 0.382], ["Ga", 0.8333, 0.1667, 0.382], ["N", 0.1667, 0.6667, 0.3682], ["N", 0.3333, 1.0, 0.3682], ["N", 0.1667, 0.1667, 0.3682], ["N", 0.3333, 0.5, 0.3682], ["N", 0.5, 0.8333, 0.3682], ["N", 0.5, 0.3333, 0.3682], ["N", 0.6667, 0.6667, 0.3682], ["N", 0.8333, 1.0, 0.3682], ["N", 0.6667, 0.1667, 0.3682], ["N", 0.8333, 0.5, 0.3682], ["N", 0.0, 0.8333, 0.3682], ["N", 1.0, 0.3333, 0.3682], ["H", 0.3333, 1.0, 0.3461], ["H", 0.1667, 0.1667, 0.3461], ["H", 0.3333, 0.5, 0.3461], ["H", 0.5, 0.8333, 0.3461], ["H", 0.6667, 0.6667, 0.3461], ["H", 0.6667, 0.1667, 0.3461], ["H", 0.8333, 0.5, 0.3461], ["H", 0.0, 0.8333, 0.3461], ["H", 1.0, 0.3333, 0.3461], ["Ga", 0.0024, 0.5009, 0.0029], ["Ga", 0.1696, 0.8386, 0.9992], ["Ga", 0.0014, 0.0013, 0.9994], ["Ga", 0.1671, 0.3368, 0.0001], ["Ga", 0.3342, 0.6692, 0.9991], ["Ga", 0.3345, 0.172, 0.0014], ["Ga", 0.5008, 0.5062, 0.0013], ["Ga", 0.6668, 0.8334, 0.0003], ["Ga", 0.5032, 0.0021, 0.9996], ["Ga", 0.6694, 0.3331, 0.9993], ["Ga", 0.8321, 0.6643, 0.999], ["Ga", 0.8349, 0.1674, 0.0006], ["N", 0.1701, 0.6735, 0.0139], ["N", 0.3368, 0.0051, 0.0133], ["N", 0.1667, 0.1698, 0.0141], ["N", 0.333, 0.5034, 0.0145], ["N", 0.5009, 0.8345, 0.0139], ["N", 0.503, 0.3385, 0.0135], ["N", 0.6693, 0.6693, 0.014], ["N", 0.8343, 0.9982, 0.0137], ["N", 0.6672, 0.1668, 0.0141], ["N", 0.8351, 0.5008, 0.0142], ["N", 0.0, 0.8317, 0.0128], ["N", 0.0007, 0.3322, 0.0148], ["Ga", 0.168, 0.6683, 0.0561], ["Ga", 0.3341, 0.0005, 0.0558], ["Ga", 0.1662, 0.1672, 0.0561], ["Ga", 0.3329, 0.5006, 0.0562], ["Ga", 0.5, 0.8333, 0.0559], ["Ga", 0.5009, 0.3342, 0.0559], ["Ga", 0.6675, 0.6674, 0.0561], ["Ga", 0.8335, 0.9995, 0.0558], ["Ga", 0.6665, 0.1666, 0.056], ["Ga", 0.8331, 0.5002, 0.0561], ["Ga", 0.9999, 0.8327, 0.0554], ["Ga", 0.0002, 0.3325, 0.0565], ["N", 0.0, 0.5, 0.07], ["N", 0.1667, 0.8333, 0.07], ["N", 0.0, 0.0, 0.07], ["N", 0.1667, 0.3333, 0.07], ["N", 0.3333, 0.6667, 0.07], ["N", 0.3333, 0.1667, 0.07], ["N", 0.5, 0.5, 0.07], ["N", 0.6667, 0.8333, 0.07], ["N", 0.5, 0.0, 0.07], ["N", 0.6667, 0.3333, 0.07], ["N", 0.8333, 0.6667, 0.07], ["N", 0.8333, 0.1667, 0.07], ["Ga", 0.0, 0.5, 0.1123], ["Ga", 0.1667, 0.8333, 0.1123], ["Ga", 0.0, 0.0, 0.1123], ["Ga", 0.1667, 0.3333, 0.1123], ["Ga", 0.3333, 0.6667, 0.1123], ["Ga", 0.3333, 0.1667, 0.1123], ["Ga", 0.5, 0.5, 0.1123], ["Ga", 0.6667, 0.8333, 0.1123], ["Ga", 0.5, 0.0, 0.1123], ["Ga", 0.6667, 0.3333, 0.1123], ["Ga", 0.8333, 0.6667, 0.1123], ["Ga", 0.8333, 0.1667, 0.1123], ["N", 0.1667, 0.6667, 0.1262], ["N", 0.3333, 1.0, 0.1262], ["N", 0.1667, 0.1667, 0.1262], ["N", 0.3333, 0.5, 0.1262], ["N", 0.5, 0.8333, 0.1262], ["N", 0.5, 0.3333, 0.1262], ["N", 0.6667, 0.6667, 0.1262], ["N", 0.8333, 1.0, 0.1262], ["N", 0.6667, 0.1667, 0.1262], ["N", 0.8333, 0.5, 0.1262], ["N", 0.0, 0.8333, 0.1262], ["N", 1.0, 0.3333, 0.1262], ["Ga", 0.1667, 0.6667, 0.1685], ["Ga", 0.3333, 1.0, 0.1685], ["Ga", 0.1667, 0.1667, 0.1685], ["Ga", 0.3333, 0.5, 0.1685], ["Ga", 0.5, 0.8333, 0.1685], ["Ga", 0.5, 0.3333, 0.1685], ["Ga", 0.6667, 0.6667, 0.1685], ["Ga", 0.8333, 1.0, 0.1685], ["Ga", 0.6667, 0.1667, 0.1685], ["Ga", 0.8333, 0.5, 0.1685], ["Ga", 0.0, 0.8333, 0.1685], ["Ga", 1.0, 0.3333, 0.1685], ["N", 0.0, 0.5, 0.1823], ["N", 0.1667, 0.8333, 0.1823], ["N", 0.0, 0.0, 0.1823], ["N", 0.1667, 0.3333, 0.1823], ["N", 0.3333, 0.6667, 0.1823], ["N", 0.3333, 0.1667, 0.1823], ["N", 0.5, 0.5, 0.1823], ["N", 0.6667, 0.8333, 0.1823], ["N", 0.5, 0.0, 0.1823], ["N", 0.6667, 0.3333, 0.1823], ["N", 0.8333, 0.6667, 0.1823], ["N", 0.8333, 0.1667, 0.1823], ["Ga", 0.0, 0.5, 0.2246], ["Ga", 0.1667, 0.8333, 0.2246], ["Ga", 0.0, 0.0, 0.2246], ["Ga", 0.1667, 0.3333, 0.2246], ["Ga", 0.3333, 0.6667, 0.2246], ["Ga", 0.3333, 0.1667, 0.2246], ["Ga", 0.5, 0.5, 0.2246], ["Ga", 0.6667, 0.8333, 0.2246], ["Ga", 0.5, 0.0, 0.2246], ["Ga", 0.6667, 0.3333, 0.2246], ["Ga", 0.8333, 0.6667, 0.2246], ["Ga", 0.8333, 0.1667, 0.2246], ["N", 0.1667, 0.6667, 0.2385], ["N", 0.3333, 1.0, 0.2385], ["N", 0.1667, 0.1667, 0.2385], ["N", 0.3333, 0.5, 0.2385], ["N", 0.5, 0.8333, 0.2385], ["N", 0.5, 0.3333, 0.2385], ["N", 0.6667, 0.6667, 0.2385], ["N", 0.8333, 1.0, 0.2385], ["N", 0.6667, 0.1667, 0.2385], ["N", 0.8333, 0.5, 0.2385], ["N", 0.0, 0.8333, 0.2385], ["N", 1.0, 0.3333, 0.2385], ["H", 0.3333, 1.0, 0.2605], ["H", 0.1667, 0.1667, 0.2605], ["H", 0.3333, 0.5, 0.2605], ["H", 0.5, 0.8333, 0.2605], ["H", 0.6667, 0.6667, 0.2605], ["H", 0.6667, 0.1667, 0.2605], ["H", 0.8333, 0.5, 0.2605], ["H", 0.0, 0.8333, 0.2605], ["H", 1.0, 0.3333, 0.2605], ["O", 0.194, 0.3662, 0.9601], ["O", 0.7993, 0.6336, 0.9596], ["O", 0.5066, 0.9834, 0.9594], ["O", 0.324, 0.1941, 0.961], ["Nb", 0.8786, 0.5368, 0.6727], ["Hf", 0.692, 0.0127, 0.9362], ["O", 0.4877, 0.5281, 0.9612], ["Nb", 0.385, 0.7723, 0.7334], ["Nb", 0.2354, 0.5319, 0.7988], ["O", 0.8407, 0.1198, 0.7493], ["O", 0.0092, 0.6402, 0.8594], ["Nb", 0.3491, 0.0339, 0.6709], ["O", 0.4372, 0.4172, 0.7744], ["O", 0.7743, 0.8397, 0.7382], ["O", 0.4971, 0.8336, 0.9149], ["O", 0.4589, 0.5, 0.6478], ["O", 0.3282, 0.8695, 0.6926], ["O", 0.3698, 0.4254, 0.8645], ["O", 0.8, 0.1724, 0.6457], ["O", 0.9233, 0.5951, 0.7583], ["Nb", 0.0316, 0.211, 0.7532], ["N", 0.3378, 0.9993, 0.9087], ["O", 0.5555, 0.9131, 0.7514], ["Nb", 0.7023, 0.1274, 0.8636], ["O", 0.0335, 0.8577, 0.7417], ["O", 0.2162, 0.8438, 0.6451], ["O", 0.1839, 0.0217, 0.6931], ["N", 0.0415, 0.8207, 0.8007], ["O", 0.116, 0.2645, 0.647], ["O", 0.6955, 0.091, 0.6996], ["O", 0.0256, 0.5548, 0.6446], ["Hf", 0.1734, 0.349, 0.8715], ["O", 0.6854, 0.1323, 0.9027], ["O", 0.6202, 0.5152, 0.8337], ["Hf", 0.5555, 0.4667, 0.8758], ["N", 0.1002, 0.177, 0.7178], ["O", 0.6492, 0.47, 0.7332], ["O", 0.8012, 0.9581, 0.9098], ["O", 0.3271, 0.5046, 0.9163], ["O", 0.8076, 0.3714, 0.6936], ["Nb", 0.0933, 0.7309, 0.7738], ["O", 0.5455, 0.8115, 0.7032], ["Nb", 0.9143, 0.9701, 0.8786], ["O", 0.3579, 0.1729, 0.7398], ["N", 0.6435, 0.7844, 0.6483], ["O", 0.047, 0.1486, 0.8649], ["O", 0.0423, 0.499, 0.9646], ["O", 0.2634, 0.832, 0.7491], ["O", 0.6001, 0.6412, 0.9029], ["O", 0.8344, 0.6611, 0.6444], ["O", 0.2835, 0.1276, 0.6452], ["O", 0.0375, 0.931, 0.9005], ["Nb", 0.922, 0.4804, 0.8819], ["O", 0.5172, 0.3887, 0.9193], ["O", 0.5102, 0.0302, 0.851], ["Nb", 0.5568, 0.5603, 0.8013], ["O", 0.1625, 0.4232, 0.8329], ["O", 0.1166, 0.3858, 0.7706], ["Nb", 0.4753, 0.6263, 0.6763], ["O", 0.645, 0.6578, 0.6931], ["Nb", 0.2121, 0.696, 0.6713], ["Nb", 0.3422, 0.346, 0.9374], ["O", 0.3342, 0.6594, 0.6458], ["Hf", 0.0742, 0.1096, 0.6725], ["O", 0.0692, 0.4243, 0.8957], ["Hf", 0.1648, 0.0201, 0.9333], ["Nb", 0.7946, 0.7939, 0.6684], ["O", 0.4696, 0.2521, 0.8681], ["O", 0.8259, 0.1451, 0.9619], ["Nb", 0.5108, 0.6785, 0.9326], ["O", 0.646, 0.8214, 0.9594], ["N", 0.1636, 0.6453, 0.8004], ["Nb", 0.7057, 0.9513, 0.7264], ["O", 0.0564, 0.6138, 0.695], ["O", 0.8675, 0.9701, 0.6896], ["O", 0.7389, 0.4635, 0.8861], ["O", 0.5088, 0.0555, 0.6451], ["O", 0.0288, 0.0013, 0.9609], ["N", 0.3323, 0.6748, 0.9577], ["O", 0.0963, 0.1022, 0.7705], ["Nb", 0.1596, 0.0464, 0.7356], ["O", 0.4983, 0.1794, 0.6889], ["Nb", 0.4612, 0.3747, 0.7353], ["Nb", 0.1677, 0.5282, 0.9364], ["O", 0.2014, 0.6923, 0.9137], ["Nb", 0.7309, 0.4789, 0.935], ["Nb", 0.6856, 0.1991, 0.6713], ["O", 0.4063, 0.4551, 0.708], ["Nb", 0.3779, 0.0645, 0.8697], ["O", 0.2095, 0.9772, 0.8494], ["O", 0.205, 0.876, 0.9587], ["O", 0.8677, 0.6736, 0.6969], ["O", 0.3462, 0.632, 0.7573], ["O", 0.7704, 0.0169, 0.8553], ["O", 0.9193, 0.5143, 0.9212], ["Hf", 0.8164, 0.6771, 0.7402], ["O", 0.4376, 0.6279, 0.8105], ["O", 0.3051, 0.6277, 0.6986], ["N", 0.8805, 0.8293, 0.8505], ["O", 0.8394, 0.317, 0.8564], ["Nb", 0.0326, 0.8115, 0.8409], ["N", 0.6796, 0.3385, 0.9591], ["O", 0.7082, 0.6606, 0.7788], ["Nb", 0.3407, 0.8558, 0.9328], ["O", 0.218, 0.2171, 0.9111], ["O", 0.7182, 0.3755, 0.6459], ["O", 0.9712, 0.949, 0.6441]]}, "definitions": "The barrier for holes is the channel's valence edge less the insulator's, and that for electrons is the insulator's conduction edge less the channel's. By our own rule, the glass's valence edge passes over one filled level for every 20 anions, which in oxides usually puts it 0.2 to 0.7 eV under the highest, and with nitrogen can put it further. Its conduction edge passes over up to as many empty levels that are spread over fewer than ten atoms.", "run_times": ["r²SCAN and HSE06 on the channel's crystal (4 atoms): 11 s on 16 vCPUs (Intel Xeon).", "melt, quench and vibrations of the glass with PET-MAD, 6 runs (99 atoms): 2,273 to 2,550 s each on 4 vCPUs (AMD EPYC).", "r²SCAN relaxation of the glass in the DFT code, 6 runs (99 atoms): 196 to 606 s each on 16 vCPUs (AMD EPYC, Intel Xeon).", "levels of the glass in the DFT code, once with HSE06 and twice with dielectric-dependent PBE0, 6 runs (99 atoms): 346 to 867 s each on 16 vCPUs (AMD EPYC, Intel Xeon).", "melt and quench of the insulator on the channel with PET-MAD, 10 runs (275 atoms): 604 to 2,128 s each on 16 vCPUs (AMD EPYC, Intel Xeon).", "r²SCAN relaxation of the stack in the DFT code, 10 runs (365 atoms): 422 to 1,528 s each on 16 vCPUs (AMD EPYC, Intel Xeon)."]}